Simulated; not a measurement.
{"material": "amorphous Lu₀.₉Al₀.₁O₁.₅ on monolayer MoS₂", "family": "amorphous insulators on monolayer channels", "design": {"channel": "MoS2", "host": "Lu", "guest": "Al", "share": 0.1, "nitrogen": 0}, "what": "one periodic stack of amorphous Lu₀.₉Al₀.₁O₁.₅ and monolayer MoS₂, with two interfaces", "formula": "Al4Lu40Mo12H8O70S24", "method": "A stack is periodic, with one perfect trigonal prismatic sheet of 12 formula units between the two faces of a film of the insulator. The film was melted and quenched alone by the learned potential PET-MAD, with every mass set to 25 u, and four hydrogens on each face, which extra anions balance (two H₂O in an oxide). Restraints kept it within 21 Å, the anions apart, and each hydrogen on an anion near its face. That potential, with D3's dispersion, laid the sheet on the film and set the stack's height. Then r²SCAN+rVV10 relaxed its atoms for up to about eight steps at Γ, and r²SCAN at one other k-point lined up the sheet and the film's middle by the potentials at their atoms. The insulator's edges are medians over 6 cells of the glass alone, which PET-MAD quenched and r²SCAN relaxed. They are from PBE0 with 1/ε∞ of exact exchange, in one snapshot of PET-MAD's zero-point and 300 K vibrations. The sheet is cut from the 2H crystal, as r²SCAN+rVV10 relaxes that. Its edges are the free sheet's in HSE06, each moved as spin–orbit coupling moves r²SCAN's. The code is our DFT code, but for the crystal, the spin–orbit shifts and the glass's ε∞, which are VASP's.", "check_against_measurements": {"summary": "This method failed its check, against 20 barriers for holes by photoemission on MoS₂ and WS₂ of one or more layers. A change of insulator was 1.31 eV off (root mean square), where 0.5 was allowed and predicting no change gives 1.28. The values were 1.0 eV off, and the worst, one each of TiO₂ and ZnO, 2.5 eV. Three changes of channel on silica were 0.95 eV off, against 0.57. Six conduction edges by internal photoemission were from 0.4 eV too low to 1.4 eV too high. These figures are from before hydrogen was tethered to the anions in the melt. The channel's gap, which the barrier for electrons subtracts, is unchecked, as are the density, the permittivity and the bonds.", "properties": {}}, "caveats": ["The barriers rest on the dipoles of the film's faces, which the potential and the assumed amount of hydrogen set, and the standard errors leave that out. The potential feels no long-range field, and nothing keeps a film unpolarised. So a stack's barriers are for the film's middle, between faces whose own can differ by 2 eV. An insulator that is grown on a sheet may meet it quite differently, and its screening of the sheet's gap isn't included.", "A stack has a gap if r²SCAN gives it over 0.3 eV at its one k-point. The others are averaged in, and the mean is unsound if they are the majority.", "By our own rule, a cell is partly crystallised if its cations' strongest Bragg peak is over half a perfect crystal's. Glassy ones have 0.15 to 0.4 of it, and some lie between.", "The hybrid's gaps of these glasses can miss those of real films by about 2 eV either way. Silica's is 9.9 eV against a measured 8.9 (Afanas'ev and Stesmans, 2000).", "The quick quench leaves defects in some films, such as molecules of water, or silicon with under four anions."], "this_stack": {"electron_barrier_ev": 3.245, "hole_barrier_ev": 0.389, "r2scan_gap_at_one_k_point_ev": 1.026}, "mean_of_all_stacks": {"electron_barrier_ev": 3.189, "hole_barrier_ev": 0.446, "percent_with_a_gap": 100.0}, "partly_crystallised": false, "strongest_bragg_peak_of_the_cations": 0.327, "closest_pair_across_without_hydrogen": {"atoms": "S–O", "angstrom": 2.67}, "hydrogens_on_no_anion": 0, "oxygens_with_two_or_more_hydrogens": 0, "quench_ps": 15.3, "structure_from_learned_potential": {"lattice_angstrom": [[11.0, 0.0, 0.0], [-5.5, 9.526, 0.0], [0.0, 0.0, 23.477]], "sites_fractional": [["Mo", 0.1436, 0.6893, 0.0641], ["S", 0.8108, 0.3566, 0.9981], ["S", 0.8119, 0.3588, 0.1281], ["Mo", 0.3114, 0.0265, 0.066], ["S", 0.9787, 0.6927, 0.997], ["S", 0.9757, 0.6927, 0.1279], ["Mo", 0.1448, 0.1928, 0.0663], ["S", 0.8098, 0.8558, 0.9982], ["S", 0.8105, 0.8578, 0.1301], ["Mo", 0.311, 0.524, 0.0645], ["S", 0.9799, 0.1931, 0.9989], ["S", 0.9752, 0.1909, 0.131], ["Mo", 0.4785, 0.8581, 0.065], ["S", 0.145, 0.524, 0.9977], ["S", 0.1447, 0.5235, 0.1305], ["Mo", 0.4783, 0.3577, 0.065], ["S", 0.1465, 0.0288, 0.0001], ["S", 0.1431, 0.0247, 0.1322], ["Mo", 0.6431, 0.6894, 0.0642], ["S", 0.3111, 0.3568, 0.999], ["S", 0.3129, 0.3599, 0.1317], ["Mo", 0.8104, 0.0248, 0.0641], ["S", 0.4769, 0.6914, 0.9981], ["S", 0.478, 0.6909, 0.1307], ["Mo", 0.6428, 0.1892, 0.0644], ["S", 0.3103, 0.8597, 0.0002], ["S", 0.3102, 0.8564, 0.1312], ["Mo", 0.8098, 0.525, 0.063], ["S", 0.4769, 0.1902, 0.9988], ["S", 0.4799, 0.1924, 0.1315], ["Mo", 0.9783, 0.86, 0.0637], ["S", 0.6428, 0.5232, 0.9976], ["S", 0.6451, 0.525, 0.1308], ["Mo", 0.9798, 0.3582, 0.0642], ["S", 0.6435, 0.0245, 0.9979], ["S", 0.6451, 0.0248, 0.131], ["Al", 0.4873, 0.0758, 0.5096], ["O", 0.6902, 0.8027, 0.5401], ["Lu", 0.168, 0.0095, 0.7317], ["Lu", 0.6982, 0.4271, 0.6008], ["O", 0.4883, 0.925, 0.6494], ["O", 0.969, 0.8376, 0.5435], ["Lu", 0.5506, 0.1158, 0.3382], ["O", 0.0312, 0.2447, 0.3696], ["O", 0.4112, 0.403, 0.4709], ["O", 0.1152, 0.1634, 0.493], ["Lu", 0.8016, 0.5056, 0.3637], ["O", 0.708, 0.197, 0.2693], ["Lu", 0.8857, 0.6471, 0.7379], ["Lu", 0.2523, 0.9513, 0.4266], ["O", 0.5725, 0.3123, 0.3712], ["Lu", 0.8331, 0.4066, 0.2449], ["O", 0.4814, 0.7501, 0.4289], ["O", 0.6212, 0.9475, 0.3381], ["Lu", 0.8171, 0.2116, 0.5658], ["O", 0.2185, 0.2124, 0.6005], ["Lu", 0.9332, 0.6284, 0.5084], ["O", 0.8327, 0.0836, 0.7164], ["O", 0.0328, 0.6191, 0.2415], ["Lu", 0.9343, 0.325, 0.4269], ["O", 0.5828, 0.6692, 0.3032], ["Lu", 0.8218, 0.8203, 0.6161], ["O", 0.7568, 0.2015, 0.8134], ["O", 0.3805, 0.6126, 0.5357], ["O", 0.4331, 0.3341, 0.8573], ["O", 0.6088, 0.7542, 0.6529], ["O", 0.2393, 0.2417, 0.7127], ["Lu", 0.437, 0.7541, 0.3388], ["Lu", 0.2158, 0.425, 0.7586], ["O", 0.3742, 0.2091, 0.2715], ["Lu", 0.2173, 0.2745, 0.4199], ["Lu", 0.2978, 0.7854, 0.6968], ["O", 0.9216, 0.9774, 0.304], ["Lu", 0.8021, 0.7961, 0.353], ["Lu", 0.9049, 0.127, 0.8108], ["O", 0.953, 0.4524, 0.3269], ["O", 0.766, 0.767, 0.7437], ["O", 0.3496, 0.0838, 0.6546], ["O", 0.4473, 0.5483, 0.7744], ["Al", 0.3406, 0.2451, 0.6528], ["O", 0.7744, 0.6215, 0.6485], ["O", 0.0245, 0.0039, 0.791], ["Lu", 0.1664, 0.8098, 0.8373], ["O", 0.2969, 0.3703, 0.3325], ["O", 0.4115, 0.8783, 0.875], ["O", 0.1425, 0.4208, 0.4678], ["O", 0.2222, 0.603, 0.372], ["O", 0.6587, 0.5783, 0.3978], ["O", 0.9381, 0.0233, 0.8861], ["O", 0.307, 0.0384, 0.8043], ["O", 0.8393, 0.4567, 0.4462], ["Lu", 0.5239, 0.059, 0.8113], ["O", 0.1199, 0.28, 0.8268], ["Lu", 0.5174, 0.8031, 0.5819], ["O", 0.8651, 0.047, 0.5926], ["O", 0.8933, 0.481, 0.6957], ["O", 0.6179, 0.6443, 0.8634], ["O", 0.5981, 0.2507, 0.5296], ["O", 0.0249, 0.3355, 0.7098], ["O", 0.5039, 0.3898, 0.6433], ["O", 0.7121, 0.4814, 0.2781], ["O", 0.0308, 0.9549, 0.6569], ["O", 0.7017, 0.5472, 0.5212], ["O", 0.9399, 0.6976, 0.8251], ["Lu", 0.585, 0.5703, 0.6991], ["O", 0.6873, 0.2249, 0.6337], ["Lu", 0.1451, 0.4283, 0.3083], ["O", 0.5665, 0.1411, 0.7308], ["O", 0.4825, 0.0544, 0.433], ["Lu", 0.9132, 0.9952, 0.5051], ["Lu", 0.2654, 0.6395, 0.4621], ["Lu", 0.1236, 0.7013, 0.3239], ["O", 0.0439, 0.3309, 0.5926], ["Lu", 0.7954, 0.2711, 0.7259], ["Al", 0.5493, 0.4945, 0.8192], ["Lu", 0.0587, 0.5094, 0.6408], ["O", 0.785, 0.8826, 0.4305], ["O", 0.6926, 0.9084, 0.8186], ["Lu", 0.1821, 0.118, 0.8573], ["Lu", 0.1688, 0.9349, 0.5897], ["O", 0.5725, 0.984, 0.5284], ["Lu", 0.4795, 0.731, 0.8369], ["O", 0.8412, 0.1487, 0.4836], ["O", 0.0387, 0.2497, 0.2582], ["O", 0.1412, 0.9309, 0.896], ["Lu", 0.8409, 0.1238, 0.3093], ["O", 0.2004, 0.089, 0.3815], ["Lu", 0.5106, 0.425, 0.3155], ["Lu", 0.2285, 0.3638, 0.5414], ["O", 0.9543, 0.7244, 0.3572], ["Lu", 0.8306, 0.8116, 0.8373], ["Lu", 0.0282, 0.1694, 0.6566], ["Lu", 0.5831, 0.6471, 0.4767], ["Lu", 0.1414, 0.1397, 0.2993], ["Al", 0.5201, 0.0959, 0.6609], ["O", 0.1315, 0.7974, 0.7405], ["O", 0.6598, 0.4879, 0.7667], ["Lu", 0.6532, 0.9856, 0.4358], ["O", 0.3235, 0.8887, 0.344], ["O", 0.1383, 0.7367, 0.4629], ["O", 0.1656, 0.7477, 0.6185], ["O", 0.4562, 0.8516, 0.7667], ["Lu", 0.5932, 0.3748, 0.4614], ["Lu", 0.6564, 0.8902, 0.7261], ["O", 0.9024, 0.468, 0.5674], ["O", 0.7482, 0.1807, 0.3834], ["O", 0.258, 0.5847, 0.6866], ["O", 0.291, 0.6393, 0.2671], ["O", 0.2321, 0.6027, 0.8255], ["O", 0.3083, 0.0104, 0.5178], ["H", 0.5936, 0.6937, 0.2633], ["H", 0.398, 0.1949, 0.2335], ["H", 0.0616, 0.6746, 0.2073], ["H", 0.2956, 0.6553, 0.2268], ["H", 0.9058, 0.0344, 0.9227], ["H", 0.1775, 0.5321, 0.8536], ["H", 0.455, 0.3533, 0.8972], ["H", 0.4112, 0.8971, 0.9152]]}, "structure_after_r2scan": {"lattice_angstrom": [[11.0, 0.0, 0.0], [-5.5, 9.526, 0.0], [0.0, 0.0, 23.477]], "sites_fractional": [["Mo", 0.1057, 0.7099, 0.0605], ["S", 0.7716, 0.376, 0.9947], ["S", 0.7734, 0.3781, 0.1266], ["Mo", 0.2716, 0.0424, 0.0626], ["S", 0.9399, 0.7125, 0.9933], ["S", 0.9388, 0.712, 0.126], ["Mo", 0.1053, 0.2095, 0.0632], ["S", 0.77, 0.8747, 0.9957], ["S", 0.7724, 0.8763, 0.1282], ["Mo", 0.2726, 0.5423, 0.061], ["S", 0.9401, 0.2094, 0.9952], ["S", 0.9379, 0.2103, 0.1289], ["Mo", 0.4385, 0.8761, 0.062], ["S", 0.1065, 0.5429, 0.9939], ["S", 0.1066, 0.5428, 0.1267], ["Mo", 0.4394, 0.3763, 0.0623], ["S", 0.1091, 0.0453, 0.9957], ["S", 0.105, 0.0426, 0.1295], ["Mo", 0.6054, 0.708, 0.0617], ["S", 0.2719, 0.3742, 0.9953], ["S", 0.2729, 0.3774, 0.129], ["Mo", 0.7721, 0.0435, 0.0619], ["S", 0.4396, 0.7091, 0.9947], ["S", 0.4391, 0.709, 0.1278], ["Mo", 0.6053, 0.2084, 0.0619], ["S", 0.2713, 0.8786, 0.9951], ["S", 0.2707, 0.8741, 0.1286], ["Mo", 0.7722, 0.5447, 0.0607], ["S", 0.4379, 0.2082, 0.9958], ["S", 0.4398, 0.2096, 0.1287], ["Mo", 0.9402, 0.8785, 0.061], ["S", 0.6042, 0.5416, 0.9947], ["S", 0.6064, 0.5431, 0.1286], ["Mo", 0.9399, 0.3762, 0.0607], ["S", 0.6057, 0.0432, 0.9951], ["S", 0.6051, 0.0422, 0.1286], ["Al", 0.4958, 0.0642, 0.5093], ["O", 0.7028, 0.7932, 0.5405], ["Lu", 0.178, 0.0026, 0.7328], ["Lu", 0.7124, 0.4233, 0.604], ["O", 0.5014, 0.9194, 0.6496], ["O", 0.9815, 0.8312, 0.5442], ["Lu", 0.5582, 0.1132, 0.3364], ["O", 0.0441, 0.2385, 0.3684], ["O", 0.4276, 0.3943, 0.4701], ["O", 0.1244, 0.1582, 0.4949], ["Lu", 0.8204, 0.5009, 0.3651], ["O", 0.7223, 0.1985, 0.2664], ["Lu", 0.8969, 0.6408, 0.7403], ["Lu", 0.2614, 0.9415, 0.4263], ["O", 0.5949, 0.3112, 0.373], ["Lu", 0.8459, 0.4094, 0.2434], ["O", 0.4957, 0.7408, 0.4254], ["O", 0.6288, 0.9462, 0.3353], ["Lu", 0.831, 0.2102, 0.5676], ["O", 0.2327, 0.2091, 0.6026], ["Lu", 0.9488, 0.6212, 0.5105], ["O", 0.8456, 0.0796, 0.7199], ["O", 0.0362, 0.6376, 0.2357], ["Lu", 0.9458, 0.3128, 0.4292], ["O", 0.5943, 0.6652, 0.3032], ["Lu", 0.8346, 0.8128, 0.6168], ["O", 0.7687, 0.1985, 0.8154], ["O", 0.3944, 0.6028, 0.5344], ["O", 0.4405, 0.3299, 0.8597], ["O", 0.6218, 0.7479, 0.6544], ["O", 0.2513, 0.2364, 0.7152], ["Lu", 0.4491, 0.7496, 0.3367], ["Lu", 0.2265, 0.4182, 0.7587], ["O", 0.3959, 0.1936, 0.2791], ["Lu", 0.2304, 0.2681, 0.4218], ["Lu", 0.3098, 0.78, 0.6972], ["O", 0.9319, 0.9722, 0.3038], ["Lu", 0.8166, 0.7911, 0.3543], ["Lu", 0.9154, 0.1223, 0.8125], ["O", 0.9713, 0.4556, 0.3204], ["O", 0.7766, 0.7633, 0.7463], ["O", 0.3616, 0.078, 0.6563], ["O", 0.4569, 0.5422, 0.7773], ["Al", 0.3534, 0.2399, 0.6553], ["O", 0.7862, 0.6161, 0.652], ["O", 0.0378, 0.9985, 0.7939], ["Lu", 0.1784, 0.8055, 0.8385], ["O", 0.3105, 0.3627, 0.3328], ["O", 0.4145, 0.8675, 0.8771], ["O", 0.158, 0.4135, 0.4665], ["O", 0.2338, 0.5992, 0.3704], ["O", 0.6743, 0.5744, 0.3969], ["O", 0.9478, 0.0166, 0.8888], ["O", 0.3168, 0.0324, 0.807], ["O", 0.857, 0.4502, 0.4471], ["Lu", 0.5374, 0.0502, 0.8127], ["O", 0.1319, 0.2756, 0.8289], ["Lu", 0.5288, 0.7925, 0.5819], ["O", 0.8737, 0.0408, 0.5943], ["O", 0.9033, 0.4756, 0.6972], ["O", 0.6266, 0.6406, 0.8663], ["O", 0.6144, 0.2364, 0.5316], ["O", 0.0362, 0.3307, 0.7104], ["O", 0.5176, 0.3841, 0.6463], ["O", 0.7237, 0.4796, 0.2782], ["O", 0.0428, 0.9507, 0.6579], ["O", 0.7157, 0.5372, 0.522], ["O", 0.9537, 0.6988, 0.829], ["Lu", 0.5952, 0.5655, 0.7013], ["O", 0.6995, 0.22, 0.6364], ["Lu", 0.1595, 0.4216, 0.3083], ["O", 0.5767, 0.1299, 0.7325], ["O", 0.4937, 0.0536, 0.4321], ["Lu", 0.9214, 0.9876, 0.5063], ["Lu", 0.2801, 0.6331, 0.4603], ["Lu", 0.1372, 0.6985, 0.3198], ["O", 0.0575, 0.3259, 0.5934], ["Lu", 0.8071, 0.2655, 0.7271], ["Al", 0.5596, 0.4905, 0.822], ["Lu", 0.0705, 0.5026, 0.6428], ["O", 0.7994, 0.882, 0.43], ["O", 0.6994, 0.9057, 0.8207], ["Lu", 0.1969, 0.1172, 0.8577], ["Lu", 0.181, 0.9299, 0.5903], ["O", 0.5685, 0.9593, 0.5239], ["Lu", 0.4859, 0.7232, 0.8375], ["O", 0.8456, 0.1396, 0.4853], ["O", 0.0538, 0.2438, 0.2563], ["O", 0.1663, 0.9348, 0.9028], ["Lu", 0.8511, 0.1202, 0.3082], ["O", 0.2065, 0.0791, 0.3833], ["Lu", 0.5285, 0.426, 0.3217], ["Lu", 0.2399, 0.3579, 0.543], ["O", 0.9713, 0.7223, 0.358], ["Lu", 0.8379, 0.8071, 0.8369], ["Lu", 0.0385, 0.1629, 0.6571], ["Lu", 0.5943, 0.636, 0.4767], ["Lu", 0.1515, 0.1319, 0.3022], ["Al", 0.5317, 0.0892, 0.6622], ["O", 0.143, 0.7906, 0.743], ["O", 0.6732, 0.4866, 0.7706], ["Lu", 0.6621, 0.9786, 0.4343], ["O", 0.3348, 0.8844, 0.3433], ["O", 0.1528, 0.7292, 0.4648], ["O", 0.1762, 0.742, 0.6197], ["O", 0.4647, 0.844, 0.768], ["Lu", 0.6089, 0.3617, 0.4639], ["Lu", 0.6676, 0.886, 0.7269], ["O", 0.9149, 0.4606, 0.5699], ["O", 0.7634, 0.1782, 0.3817], ["O", 0.2718, 0.5798, 0.6881], ["O", 0.2905, 0.6349, 0.2649], ["O", 0.2396, 0.5972, 0.8264], ["O", 0.3181, 0.0054, 0.5176], ["H", 0.6118, 0.6863, 0.2631], ["H", 0.4214, 0.1884, 0.2402], ["H", 0.0328, 0.7035, 0.2097], ["H", 0.2942, 0.6518, 0.2246], ["H", 0.9055, 0.0267, 0.923], ["H", 0.1828, 0.524, 0.8534], ["H", 0.4772, 0.3294, 0.897], ["H", 0.4103, 0.891, 0.9162]]}, "definitions": "The barrier for holes is the channel's valence edge less the insulator's, and that for electrons is the insulator's conduction edge less the channel's. By our own rule, the glass's valence edge passes over one filled level for every 20 anions, which in oxides usually puts it 0.2 to 0.7 eV under the highest, and with nitrogen can put it further. Its conduction edge passes over up to as many empty levels that are spread over fewer than ten atoms.", "run_times": ["r²SCAN and HSE06 on the channel in our DFT code, 2 runs (3 to 12 atoms): 8 to 30 s each on 16 vCPUs (AMD EPYC, Intel Xeon).", "melt, quench and vibrations of the glass with PET-MAD, 6 runs (100 atoms): 1,459 to 2,030 s each on 4 vCPUs (AMD EPYC, Intel Xeon).", "r²SCAN relaxation of the glass in our DFT code, 6 runs (100 atoms): 178 to 624 s each on 16 vCPUs (AMD EPYC, Intel Xeon).", "levels of the glass in our DFT code, once with HSE06 and twice with dielectric-dependent PBE0, 6 runs (100 atoms): 453 to 827 s each on 16 vCPUs (AMD EPYC, Intel Xeon).", "melt and quench of the film with PET-MAD, 16 runs (122 atoms): 729 to 2,105 s each on 4 vCPUs (AMD EPYC, Intel Xeon).", "relaxation of the sheet on the film with PET-MAD and D3, 16 runs (158 atoms): 280 to 616 s each on 4 vCPUs (AMD EPYC, Intel Xeon).", "r²SCAN+rVV10 relaxation of the stack in our DFT code, 16 runs (158 atoms): 95 to 241 s each on 16 vCPUs (AMD EPYC, Intel Xeon)."]}